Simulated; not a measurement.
{"formula": "BaLaPd4", "space_group": "F-43m", "property": "orbital make-up of the electronic states", "method": {"name": "r²SCAN, with Löwdin's projections of the states", "program": "our DFT code", "known_error": "In our tests on 61 crystals, our DFT code and VASP agreed within 0.05 eV on a centre and 1 point on a share nine times in ten, but another choice of orbitals often changes a share by 10 to 60% of itself, and typically moves a centre by 0.1 eV, or by 0.3 for an early metal's d and 0.7 for a metal's p."}, "notes": ["Our DFT code projects the states on free atoms' orbitals, made orthogonal by Löwdin's method, and our own script averages over energy, so counts and shares are approximate.", "A shell's centre is the mean energy of the middle 80% of its filled states, over all its element's atoms, and its marks are the means around their 10% and 90% points. Its count includes its share of the bonds, so a formally empty shell has one too.", "Energies are from the Fermi level, and states are counted down to −12 eV, or −17 for Ba 5p and La 5d. A shell may have gaps between its marks, so its centre is a mean and needn't be a level. Weight in a distant band can pull a mark far out, and the centre too.", "Densities of states are of both spins, and are converged to about 5%, except beside narrow peaks and in dips. Those at the Fermi level are averaged over about 0.1 eV, so beside a steep edge they take in its tail.", "The rest of the states lies in shells that aren't named, such as most elements' outer s, or in no orbital, as between the atoms. Most metals' empty p shells aren't projected on, so their neighbours' counts and shares take in part of that weight.", "The empty d shell of Ba is projected on for the shares, and not for the counts.", "The d shells of Ba and La are wide enough to take in part of the neighbours' states, so their weight in the filled states and at the Fermi level can be too high.", "The f shell of La is empty in the free atom, so its count is mixed in from other states, and its weight in the filled states and at the Fermi level depends much on the projection.", "These states are calculated without spin–orbit coupling, which would split Ba 5p."], "values": {"filled_shells": {"Ba 5p": {"electrons_per_atom": 5.8, "centre_eV": -13.84, "lower_mark_eV": -13.9, "upper_mark_eV": -12.6}, "La 5d": {"electrons_per_atom": 2.3, "centre_eV": -2.86, "lower_mark_eV": -6.1, "upper_mark_eV": -0.4}, "La 4f": {"electrons_per_atom": 0.2, "centre_eV": -2.45, "lower_mark_eV": -4.1, "upper_mark_eV": -0.6}, "Pd 4d": {"electrons_per_atom": 9.4, "centre_eV": -3.02, "lower_mark_eV": -4.4, "upper_mark_eV": -1.6}}, "states_at_the_fermi_level_per_eV_per_atom": 0.63, "mean_states_per_eV_per_atom_in_ranges_from_the_fermi_level": {"−1.5 to 0 eV": 0.45, "−0.3 to 0 eV": 0.55, "0 to 0.3 eV": 0.48, "0 to 1.5 eV": 0.91}, "shares_at_the_fermi_level_percent": {"Pd 4d": 26, "La 5d": 21, "Ba 5d": 13, "La 4f": 2, "the rest": 39}, "states_at_the_fermi_level_per_eV_per_atom_of_its_element": {"Ba 5d": 0.49, "La 5d": 0.78, "La 4f": 0.065, "Pd 4d": 0.24}}, "structure": {"cell": {"a": 7.907}, "sites": [["Ba", "4a", 0, 0, 0], ["La", "4c", 0.25, 0.25, 0.25], ["Pd", "16e", 0.6246, 0.6246, 0.6246]], "relaxed_in": "r²SCAN", "starting_structure": "a calculated one from the Alexandria database"}, "ground_state": {"method": "r²SCAN", "program": "our DFT code", "energy_above_hull_meV_per_atom": 63, "magnetic_order": "none"}, "notes_on_the_results": {"notes": ["Within 1.5 eV of the Fermi level the density of states, per eV and atom and averaged over about 0.1 eV, is highest (1.71) at +1.00 eV. Within 1.5 eV of the Fermi level it is lowest (0.14) at −0.45 eV."]}, "run_times": {"this_property": ["Our DFT code, r²SCAN single point with density of states, 2 runs (6 atoms, 8×8×8 k-mesh, 15×15×15 k-mesh for the density of states): 29 to 33 s each on 4 vCPUs (AMD EPYC).", "Of these, the runs added for the analysis of the shells (methods run: r²SCAN) used 2.2 vCPU-minutes.", "Of these, the runs added for the analysis of the Fermi level (methods run: r²SCAN) used 1.9 vCPU-minutes.", "A calculation may also rest on runs that weren't added for it."]}}